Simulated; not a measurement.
{"formula": "AgBiCu2F8", "space_group": "I422", "property": "dielectric response", "method": {"name": "r²SCAN finite displacements for the vibrations and the Born charges, by forces and Berry phases, and HSE06 perturbation theory for the electronic permittivity, at 0 K, in its magnetic order", "program": "dft", "known_error": "In our tests of this method on magnetic insulators in which HSE06 gave a value, most of them with a U, the electronic permittivity was typically 5% from the measured one (12 crystals, whose mean errors reached 10%), and the static one typically 7% (15, many measured at room temperature, whose mean errors reached 21%)."}, "notes": ["Perturbation theory here doesn't take r²SCAN with spin, so the electronic permittivity is HSE06's, on the same structure.", "The indices and the reflectance, at normal incidence, hold well below the gap and above the vibrations, and the polarisability is by Clausius and Mossotti's relation. A single permittivity is a mean over directions, and the single index and the reflectance follow from the mean electronic permittivity. The principal indices are listed lowest first, and the birefringence is their spread.", "Tensors have x along a and y in the plane of a and b, and a Born tensor is that of the atom at its site's listed position, with a row for each direction of the field.", "The listed frequencies are harmonic, at Γ and transverse, with each degenerate set given once. Stability away from Γ wasn't calculated.", "The static permittivity is for a cell that keeps its shape, so it leaves out any part from a piezoelectric strain.", "The values leave out spin–orbit coupling.", "The remaining notes are on the crystal's structure and ground state.", "With spin–orbit coupling a gap in r²SCAN is usually too narrow, so it needn't be nearer the real one than the gap without.", "r²SCAN can choose the wrong magnetic order, or give one to a crystal that really has none."], "caution": "The crystal's structure or ground state is in some doubt; see the notes after the results.", "values": {"static_permittivity": 10.3, "electronic_permittivity": 2.78, "ionic_permittivity": 7.53, "refractive_index": 1.67, "principal_refractive_indices": [1.66, 1.66, 1.682], "birefringence": 0.021, "reflectance_below_the_gap": 0.063, "electronic_polarisability_Å3_per_formula_unit": 14.3, "static_permittivity_tensor": [[11.3, 0, 0], [0, 11.3, 0], [0, 0, 8.38]], "electronic_permittivity_tensor": [[2.76, 0, 0], [0, 2.76, 0], [0, 0, 2.83]], "born_charges_e": [{"site": "Ag", "mean": 1.35, "tensor": [[1.45, 0, 0], [0, 1.45, 0], [0, 0, 1.14]]}, {"site": "Bi", "mean": 4.63, "tensor": [[4.71, 0, 0], [0, 4.71, 0], [0, 0, 4.46]]}, {"site": "Cu", "mean": 2.09, "tensor": [[1.84, 0.62, 0], [0.62, 1.84, 0], [0, 0, 2.59]]}, {"site": "F", "mean": -1.27, "tensor": [[-0.95, -0.11, 0], [-0.11, -1.51, -0.71], [0.07, -0.72, -1.35]]}], "infrared_active_frequencies_cm-1": [56, 73, 102, 116, 136, 162, 184, 195, 231, 251, 272, 343, 441, 468], "permittivity_that_each_adds": [1.13, 0.0, 0.18, 0.52, 1.67, 1.15, 0.0, 0.64, 0.24, 1.26, 0.0, 0.01, 0.46, 0.28], "other_optical_frequencies_cm-1": [77, 182, 207, 234, 251, 252, 313, 459, 487, 500], "highest_polar_longitudinal_frequency_cm-1": 556}, "structure": {"cell": {"a": 5.546, "c": 10.474}, "sites": [["Ag", "2a", 0, 0, 0], ["Bi", "2b", 0, 0, 0.5], ["Cu", "4d", 0, 0.5, 0.25], ["F", "16k", 0.1623, 0.3146, 0.625]], "relaxed_in": "r²SCAN", "starting_structure": "a calculated one, made by putting other elements into a structure from the Materials Project or the Crystallography Open Database and relaxing it with the learned potential PET-OMat"}, "ground_state": {"method": "r²SCAN", "program": "dft", "energy_above_hull_meV_per_atom": 1, "magnetic_order": "antiferromagnetic"}, "notes_on_the_results": {"notes": ["Of the 7.53 that the ions add to the mean permittivity, 1.67 comes from the vibration at 136 cm⁻¹ (kinetic energy 57% Bi, 23% F and 12% Cu), 1.26 from that at 251 cm⁻¹ (89% F) and 1.15 from that at 162 cm⁻¹ (69% F and 26% Bi). The lowest vibration that adds 0.1 or more is at 56 cm⁻¹ (87% F), and adds 1.13. The polar vibrations' mean frequency, weighted by what each adds and taken over inverse squares, is 112 cm⁻¹.", "The lowest optical vibration's kinetic energy is 87% F, and the highest one's 100% F.", "For comparison, the crystal was relaxed again and calculated wholly in PBEsol, with a U of 7 eV on Cu. Its volume there is 0.4% smaller. Its gap on the k-mesh is then 1.45 eV. That gives a mean electronic permittivity of 3.46 and a static one of 10.8, with the lowest vibration at 52 cm⁻¹. That relaxation, and any run in PBEsol with phonons or Berry phases, count in this record's times, but not in its values.", "The remaining notes are on the crystal's structure and ground state.", "Without a U, the gap in r²SCAN of a compound with moments on an open d shell can be several times too narrow."]}, "run_times": {"this_property": ["r²SCAN finite-difference Γ-point phonons with their ground state (24 atoms, 75 k-points, spin-polarised): 9.5 min on 16 vCPUs (Intel Xeon).", "r²SCAN single point with Berry-phase polarisation, 13 runs (24 atoms, 108 k-points, spin-polarised): 11 to 96 s each on 16 vCPUs, summing to 11 min.", "HSE06 single point (24 atoms, 16 k-points, spin-polarised): 33 s on 16 vCPUs (Intel Xeon).", "HSE06 DFPT permittivity and Born charges with their ground state (24 atoms, 16 k-points, further k-points of its own for the field's response, spin-polarised): 7.3 min on 32 vCPUs (Intel Xeon).", "PBEsol+U single point, 4 runs (24 atoms, spin-polarised): from 12 s (16 k-points, light settings) to 25 s (36 k-points) on 4 vCPUs (AMD EPYC), summing to 71 s.", "PBEsol+U search for the lowest filling of the orbitals, 2 runs (24 atoms, 8 k-points, spin-polarised, light settings): 8 to 25 s each on 4 vCPUs (AMD EPYC).", "PBEsol+U relaxation, 2 runs (24 atoms, spin-polarised): 19 s (36 k-points, 7 steps) and 25 s (128 k-points, 2 steps) on 16 vCPUs (AMD EPYC).", "PBEsol+U single point with band energies, 2 runs (24 atoms, 128 k-points, spin-polarised): 18 s (bands at 43 k-points) and 36 s (bands at 34 k-points) on 16 vCPUs (AMD EPYC).", "PBEsol+U DFPT Γ-point phonons, permittivity and Born charges with their ground state (24 atoms, 64 k-points, further k-points of its own for the field's response, spin-polarised): 2.5 min on 16 vCPUs (Intel Xeon).", "Together these used 11 vCPU-hours."]}}